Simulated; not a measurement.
{"formula": "Cr3CoIr4", "space_group": "I4/mmm", "property": "orbital make-up of the electronic states", "method": {"name": "r²SCAN, with Löwdin's projections of the states", "program": "our DFT code", "known_error": "In our tests on 61 crystals, our DFT code and VASP agreed within 0.05 eV on a centre and 1 point on a share nine times in ten, but another choice of orbitals often changes a share by 10 to 60% of itself, and typically moves a centre by 0.1 eV, or by 0.3 for an early metal's d and 0.7 for a metal's p."}, "notes": ["Our DFT code projects the states on free atoms' orbitals, made orthogonal by Löwdin's method, and our own script averages over energy, so counts and shares are approximate.", "A shell's centre is the mean energy of the middle 80% of its filled states, over all its element's atoms, and its marks are the means around their 10% and 90% points. Its count includes its share of the bonds, so a formally empty shell has one too.", "Energies are from the Fermi level, and states are counted down to −12 eV, or −17 for Cr 3d. A shell may have gaps between its marks, so its centre is a mean and needn't be a level. Weight in a distant band can pull a mark far out, and the centre too.", "Densities of states are of both spins, and are converged to about 5%, except beside narrow peaks and in dips. Those at the Fermi level are averaged over about 0.1 eV, so beside a steep edge they take in its tail.", "The rest of the states lies in shells that aren't named, such as most elements' outer s, or in no orbital, as between the atoms. Most metals' empty p shells aren't projected on, so their neighbours' counts and shares take in part of that weight.", "These states are calculated without spin–orbit coupling, which would split Ir 5d.", "The remaining notes are on the crystal's structure and ground state.", "r²SCAN puts the magnetic metals Cr, Fe and Co too low in energy beside many of their compounds, so one that has been made can seem unstable, most of all where that element is among its competing phases.", "r²SCAN can give a metal moments that are too large, or that the real one lacks, and can choose the wrong order.", "r²SCAN's large moments on Cr made several metals' volumes over 5% too large in our tests."], "structure": {"cell": {"a": 3.804, "c": 14.694}, "sites": [["Cr", "2a", 0, 0, 0], ["Cr", "4e", 0, 0, 0.2504], ["Co", "2b", 0, 0, 0.5], ["Ir", "8g", 0, 0.5, 0.1219]], "relaxed_in": "r²SCAN", "starting_structure": "a calculated one from the Alexandria database"}, "values": {"filled_shells": {"Cr 3d": {"electrons_per_atom": 5.0, "centre_eV": -2.21, "lower_mark_eV": -5.1, "upper_mark_eV": -0.5}, "Co 3d": {"electrons_per_atom": 7.6, "centre_eV": -2.76, "lower_mark_eV": -5.1, "upper_mark_eV": -0.7}, "Ir 5d": {"electrons_per_atom": 7.9, "centre_eV": -3.43, "lower_mark_eV": -5.7, "upper_mark_eV": -0.9}}, "states_at_the_fermi_level_per_eV_per_atom": 0.72, "mean_states_per_eV_per_atom_in_ranges_from_the_fermi_level": {"−1.5 to 0 eV": 1.25, "−0.3 to 0 eV": 0.87, "0 to 0.3 eV": 0.7, "0 to 1.5 eV": 0.75}, "shares_at_the_fermi_level_percent": {"Ir 5d": 41, "Cr 3d": 32, "Co 3d": 17, "the rest": 10}, "states_at_the_fermi_level_per_eV_per_atom_of_its_element": {"Cr 3d": 0.62, "Co 3d": 0.98, "Ir 5d": 0.6}}, "ground_state": {"method": "r²SCAN", "program": "our DFT code", "energy_above_hull_meV_per_atom": 16, "magnetic_order": "antiferromagnetic"}, "notes_on_the_results": {"notes": ["Within 1.5 eV of the Fermi level the density of states, per eV and atom and averaged over about 0.1 eV, is highest (1.53) at −0.85 eV. Within 1.5 eV of the Fermi level it is lowest (0.56) at the upper end of that range."]}, "run_times": {"this_property": ["Our DFT code, r²SCAN single point with density of states (16 atoms, 243 k-points, 1,445-point k-mesh for the density of states, spin-polarised): 39 s on 16 vCPUs (AMD EPYC)."]}}